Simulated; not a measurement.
{"formula": "BaZnAsF", "space_group": "P4/nmm", "property": "self-trapping of a carrier as a small polaron", "of": {"carrier": "hole"}, "method": {"name": "r²SCAN supercell at one k-point, searched from several distortions in PBEsol, with the carrier's self-interaction avoided by taking its energy from an orbital of the distorted, neutral cell and its forces from a run with a twentieth of it", "program": "VASP 6.6.1, with our DFT code for the permittivities", "known_error": "In 34 cases in oxides and halides, of which only three were free holes, it agreed with measurement on whether a carrier traps itself."}, "notes": ["A starting distortion around a single atom was calculated for As and F, and for no other element. The valence-band top is mixed with Zn's 3d levels, which r²SCAN puts too high. That favours a free hole, so a hole that would trap itself may have been missed."], "values": {"trapping_energy_eV": 0.0}, "structure": {"origin_choice": 2, "cell": {"a": 4.234, "c": 9.566}, "sites": [["Ba", "2c", 0.25, 0.25, 0.3366], ["Zn", "2a", 0.75, 0.25, 0], ["As", "2c", 0.25, 0.25, 0.8455], ["F", "2b", 0.75, 0.25, 0.5]], "relaxed_in": "r²SCAN", "starting_structure": "a calculated one from the Materials Project"}, "ground_state": {"method": "r²SCAN", "program": "our DFT code", "energy_above_hull_meV_per_atom": 0, "magnetic_order": "none"}, "notes_on_the_results": {"notes": ["The supercell has 48 atoms, and its images lie 9.5 Å apart. In that cell, at one mean-value k-point, away from Γ, VASP relaxed three starting distortions with PBEsol, in which none bound the hole, and then the likeliest of them with r²SCAN. In r²SCAN, at that k-point, the undistorted cell's highest filled orbital is 75% on As, 18% on Zn and 7% on Ba, counting only what lies within spheres about the atoms.", "No self-trapped hole was found. From the likeliest starting structure it spread too far to count as localised in both functionals, even when the forces that it exerts on the atoms were artificially increased. So the trapping energy is given as 0. A large polaron, wider than the cell, isn't ruled out.", "The remaining notes are on the crystal's structure and ground state.", "At its size, the gap in r²SCAN is typically 20 to 40% too narrow, by our tests, and can be under half the real one."]}, "run_times": {"this_property": ["Our DFT code, r²SCAN single point (8 atoms, 64 k-points): 8 s on 4 vCPUs (AMD EPYC).", "Our DFT code, r²SCAN DFPT Γ-point phonons, permittivity and Born charges with their ground state (8 atoms, 256 k-points, further k-points of its own for the field's response): 78 s on 16 vCPUs (AMD EPYC)."]}}